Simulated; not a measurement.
{"formula": "NaPO3NH3", "space_group": "P6_3", "property": "point defect", "of": {"defect": "S on N's site"}, "method": {"name": "DD-RSH-CAM supercell at one k-point, with the atoms held where r²SCAN left them after a search in PBEsol, and corrected for its size", "program": "VASP 6.6.1, with our DFT code for the band gap and the permittivities, and pydefect 0.10.1 for the correction", "known_error": "Seventeen donors' levels were 0.19 eV from measured ones on average, but the six deeper than 0.1 eV were 0.4 off and the worst 1.7."}, "notes": ["Charges from +1 to −1 were calculated, in a supercell of 108 atoms whose images lie 9.9 Å apart. There, at one mean-value k-point, away from Γ, VASP relaxed eleven defect structures with PBEsol, and then, with r²SCAN, the best at each charge that the defect held. A relaxation stops, often at its first step in the second functional, once it is predicted to gain under 4 meV more in the first or 8 meV in the second, and that gain is counted. One that runs out of steps may have up to 50 meV left. The size correction (after Kumagai and Oba) uses a static permittivity of 4.4 to 5.6 by axis.", "Only the nearest neighbours are listed, so longer bonds may be left out.", "In our tests on nine oxides of Zn, Cd or main-group metals, DD-RSH-CAM's gap was always wider than the measured one, by 0.7 eV on average. So this gap may be too wide, and levels may lie nearer one edge or both than is given.", "The remaining notes are on the crystal's structure and ground state.", "The gap in r²SCAN is typically 20 to 30% too narrow, by our tests."], "caution": "Some of these results are doubtful; see the notes after them.", "structure": {"cell": {"a": 5.743, "c": 5.995}, "sites": [["Na", "2a", 0, 0, 0], ["P", "2b", "1/3", "2/3", 0.1901], ["O", "6c", 0.1495, 0.3739, 0.2485], ["N", "2b", "1/3", "2/3", 0.8923], ["H", "6c", 0.1549, 0.6473, 0.8314]], "relaxed_in": "r²SCAN", "starting_structure": "a calculated one from the Materials Project"}, "values": {"host_band_gap_eV": 9.99, "stable_charges": [1, -1], "transition_levels": [{"charges": "+1/-1", "above_valence_band_eV": 6.29, "below_conduction_band_eV": 3.7}]}, "ground_state": {"method": "r²SCAN", "program": "our DFT code", "energy_above_hull_meV_per_atom": 0, "magnetic_order": "none"}, "notes_on_the_results": {"notes": ["VASP then ran DD-RSH-CAM on three of the defect's structures and on the perfect cell, with the atoms held. Those are the states that were stable in r²SCAN or might become so, and the hybrid hasn't tested any other charge. The valence-band top is the perfect cell's highest level, moved by r²SCAN's step from its k-point to the true top, and the gap of 10.0 eV is DD-RSH-CAM's by our DFT code. DD-RSH-CAM's share of exact exchange falls from 100% at short range to 42% at long range, which is the inverse of the crystal's electronic permittivity, and is half way between at 0.3 Å.", "As the Fermi level rises through the gap, the defect's charge goes from +1 to −1. (+1/−1) lies 6.29 eV above the valence-band top and 3.70 eV below the conduction-band bottom. It takes more than one electron at once (negative U), and there the charge 0 lies 1.80 eV higher.", "Counting from the valence-band top, the study from r²SCAN's energies, in HSE06's gap of 7.1 eV, has (+1/−1) at 4.13 eV. That puts (+1/−1) 2.93 eV below HSE06's conduction-band bottom.", "At a charge of +1, it has 3 H at 1.78 Å and 1 P at 2.11 Å, where N had 3 H at 1.04 Å and 1 P at 1.79 Å, and 3 H atoms have moved 0.8 Å away from the defect's site. At a charge of −1, it has 1 H at 1.34 Å and 1 P at 2.05 Å, where N had 3 H at 1.04 Å and 1 P at 1.79 Å (of which 2 H are now 2.82 to 3.05 Å away), and lies 1.5 Å off the site, and one O atom has moved 1.4 Å away from the defect's site.", "At a charge of +1, DD-RSH-CAM leaves a force of 1.5 eV/Å, net of any in the perfect cell, on an atom, so that state might gain up to some tenths of an eV by relaxing."]}, "run_times": {"this_property": ["Our DFT code, r²SCAN DFPT permittivity and Born charges with their ground state (18 atoms, 4×4×4 k-mesh, further k-points of its own for the field's response): 8 s on 16 vCPUs (AMD EPYC).", "Our DFT code, RPA@r²SCAN dielectric matrix at one q-point with its ground state (18 atoms, 2×2×2 k-mesh, 714 empty bands, 150 eV screening cutoff): 15 s on 16 vCPUs (AMD EPYC).", "Our DFT code, DD-RSH-CAM single point (18 atoms, 4×4×4 k-mesh): 46 s on 16 vCPUs (AMD EPYC).", "Our DFT code, r²SCAN single point (18 atoms, 4×4×4 k-mesh): 7 s on 4 vCPUs (AMD EPYC).", "Our DFT code, HSE06 single point (18 atoms, 4×4×4 k-mesh): 22 s on 16 vCPUs (AMD EPYC).", "Our DFT code, r²SCAN single point with band energies (18 atoms, 5×5×5 k-mesh, bands at 4 k-points): 12 s on 4 vCPUs (AMD EPYC).", "Our DFT code, r²SCAN DFPT Γ-point phonons, permittivity and Born charges with their ground state (18 atoms, 4×4×4 k-mesh, further k-points of its own for the field's response): 21 s on 16 vCPUs (AMD EPYC).", "pydefect, finite-size charge corrections, 12 runs: 2 to 4 s each on 4 vCPUs, summing to 35 s.", "Its runs, timed or not, include those on the perfect crystal, and the semilocal search for the defect's structures."]}}